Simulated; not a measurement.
{"formula": "Ag3V4O12", "space_group": "P1", "property": "effective masses", "method": {"name": "r²SCAN without spin–orbit coupling or phonons, as the bare bands' conductivity masses, averaged over each edge's carriers at 300 K", "program": "The DFT code and BoltzTraP2 26.3.1", "known_error": "Our tests don't cover masses that fail their checks, or that are from a gap under 0.1 eV."}, "notes": ["Carrier masses, by BoltzTraP2 on the DFT code's bands in r²SCAN without spin–orbit coupling, whose gap is 0.10 eV. They are averaged over the carriers in all of a band edge's valleys at 300 K, with one relaxation time. Below, k is in the reciprocal axes of the conventional cell. The figures in these notes are only a guide, and aren't given as values.", "The remaining notes are on the crystal's structure and ground state.", "r²SCAN can choose the wrong magnetic order, or give one to a crystal that really has none."], "caution": "Some of these results are doubtful; see the notes after them.", "values": {"electron_mass_mₑ": null, "hole_mass_mₑ": null}, "structure": {"cell": {"a": 7.08, "b": 8.68, "c": 8.803, "alpha": 75.32, "beta": 81.4, "gamma": 68.64}, "sites": [["Ag", "1a", 0, 0, 0], ["Ag", "1a", -0.0078, 0.1626, 0.577], ["Ag", "1a", 0.3493, 0.2534, 0.1805], ["Ag", "1a", 0.4299, 0.6233, 0.0862], ["Ag", "1a", 0.5087, 0.9981, 0.9796], ["Ag", "1a", 0.923, 0.6231, 0.0894], ["V", "1a", 0.109, 0.5496, 0.4524], ["V", "1a", 0.126, 0.3588, 0.8313], ["V", "1a", 0.2312, 0.8904, 0.3429], ["V", "1a", 0.2482, 0.6936, 0.7204], ["V", "1a", 0.6096, 0.5536, 0.448], ["V", "1a", 0.6242, 0.3591, 0.829], ["V", "1a", 0.7264, 0.8952, 0.3476], ["V", "1a", 0.7481, 0.6953, 0.719], ["O", "1a", 0.0328, 0.6251, 0.6992], ["O", "1a", 0.0863, 0.3896, 0.019], ["O", "1a", 0.157, 0.0966, 0.3213], ["O", "1a", 0.1801, 0.8869, 0.6063], ["O", "1a", 0.2015, 0.7246, 0.9041], ["O", "1a", 0.1545, 0.5222, 0.2663], ["O", "1a", 0.1658, 0.3569, 0.5638], ["O", "1a", 0.2073, 0.1484, 0.8602], ["O", "1a", 0.2801, 0.867, 0.1475], ["O", "1a", 0.3248, 0.6182, 0.473], ["O", "1a", 0.3602, 0.4138, 0.7783], ["O", "1a", 0.501, 0.8234, 0.3858], ["O", "1a", 0.5306, 0.6264, 0.7022], ["O", "1a", 0.5628, 0.3861, 0.017], ["O", "1a", 0.6224, 0.099, 0.3152], ["O", "1a", 0.6867, 0.8821, 0.5992], ["O", "1a", 0.7018, 0.7327, 0.9021], ["O", "1a", 0.6548, 0.524, 0.2658], ["O", "1a", 0.6846, 0.3611, 0.566], ["O", "1a", 0.7265, 0.1485, 0.8553], ["O", "1a", 0.7798, 0.8649, 0.151], ["O", "1a", 0.8281, 0.6184, 0.4718], ["O", "1a", 0.8564, 0.4209, 0.79], ["O", "1a", 0.9979, 0.8361, 0.3825]], "relaxed_in": "r²SCAN", "starting_structure": "a calculated one from the Materials Project"}, "ground_state": {"method": "r²SCAN", "program": "dft", "energy_above_hull_meV_per_atom": 31, "magnetic_order": "ferrimagnetic"}, "notes_on_the_results": {"notes": ["Electrons, whose edge lies at the zone-boundary point k = (0, 0, 0.5): 1.43 mₑ at 7° from [1−10], 4.04 at 7° from c and 14.6 at 24° from a, with a harmonic mean of 2.96. Their density-of-states mass, that of one band with both spins which would hold as many carriers as all their valleys do, is 2.44 mₑ. At the edge's own wavevector, the next band of its spin lies 1.69 eV higher. Among the states within 0.1 eV of the edge, that vertical distance falls to about 1.56 eV. The other spin's edge lies about 0.04 eV higher.", "Holes, whose edge lies at the zone-boundary point k = (0.5, 0, 0): 3.31 mₑ at 14° from [110], 5.29 at 19° from the normal to the bc plane and 11.7 at 15° from the normal to the ab plane, with a harmonic mean of 5.20. Their density-of-states mass, that of one band with both spins which would hold as many carriers as all their valleys do, is 3.20 mₑ. At the edge's own wavevector, the next band of its spin lies 0.17 eV lower. Among the states within 0.1 eV of the edge, that vertical distance falls to about 0.04 eV. The other spin's edge lies about 0.05 eV lower.", "With a gap under 0.1 eV the masses are unsure, since a slight error in the levels could close it, or change a light mass greatly.", "The remaining notes are on the crystal's structure and ground state.", "Its opposed Ag moments are equal, as in an antiferromagnet, and it counts as ferrimagnetic only because no symmetry relates their sites.", "Without a U, the gap in r²SCAN of a compound with moments on an open d shell can be several times too narrow."]}, "run_times": {"this_property": ["r²SCAN single point with band energies, 8 runs (38 atoms, 216 k-points, spin-polarised): from 6.1 min (bands at 61 k-points) to 8.5 min (bands at 160 k-points) on 16 vCPUs (AMD EPYC), summing to 55 min.", "BoltzTraP2, band interpolation and Boltzmann transport (38 atoms, 12 bands, 439 irreducible k-points): 7 s on 4 vCPUs (AMD EPYC).", "Together these used 15 vCPU-hours."]}}